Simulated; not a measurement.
{"formula": "Na2PbUS4", "space_group": "P2/m", "property": "refractive index and optical absorption", "method": {"name": "r²SCAN by independent particles, moved to HSE06's gap, without excitons, local fields, phonons or spin–orbit coupling", "program": "dft", "known_error": "We have no test on magnets, and in our tests on 54 other crystals with direct gaps over 1.2 eV, it missed the refractive index measured below the gap by 3% on average."}, "notes": ["Spin–orbit coupling, which is left out, splits a partly filled f shell, and may change the gap and this spectrum markedly.", "The onsets share the error of HSE06's gap. We have no test on such magnets, and in our tests on four magnetic dioxides of actinides HSE06 missed the measured gap by 0.3 eV on average.", "The remaining notes are on the crystal's structure and ground state.", "A partly filled 5f shell has several states in r²SCAN, and a calculation can end in one that is up to 0.1 eV per atom above the lowest, with another gap and another ranking of the magnetic orders.", "The ground state's moments on uranium are the spins alone, without the orbital moments that spin–orbit coupling brings. The real moments on uranium, and their order, may be quite different, or they may vanish.", "r²SCAN puts the filled 5f levels of uranium too high and the empty ones too low, so the real gap may be much wider than r²SCAN's.", "r²SCAN can choose the wrong magnetic order, or give one to a crystal that really has none."], "caution": "The crystal's structure or ground state is in some doubt; see the notes after the results.", "structure": {"cell": {"a": 6.98, "b": 4.112, "c": 7.214, "beta": 109.6}, "sites": [["Na", "1a", 0, 0, 0], ["Na", "1f", 0, 0.5, 0.5], ["Pb", "1e", 0.5, 0.5, 0], ["U", "1g", 0.5, 0, 0.5], ["S", "2m", 0.2658, 0, 0.7262], ["S", "2n", 0.269, 0.5, 0.2729]], "relaxed_in": "r²SCAN", "starting_structure": "a calculated one from the Alexandria database"}, "values": {"refractive_index_at_long_wavelengths": 2.34, "electronic_permittivity": 5.47, "refractive_index_at_589_nm": 2.47, "refractive_index_at_589_nm_by_polarisation": {"nearly perpendicular to the bc plane": 2.29, "at 7° from c": 2.53, "along b": 2.58}, "birefringence_at_long_wavelengths": 0.21, "birefringence_at_589_nm": 0.29, "abbe_number": null, "onset_of_direct_absorption_at_1_per_μm_eV": 2.56, "onset_above_band_gap_eV": 0.23, "onset_of_direct_absorption_at_10_per_μm_eV": 3.04, "direct_absorption_at_589_nm_per_μm": 0, "efficiency_of_an_ideal_solar_cell_0.5_μm_thick_by_direct_absorption_percent": 9.5}, "ground_state": {"method": "r²SCAN", "program": "dft", "energy_above_hull_meV_per_atom": 20, "magnetic_order": "antiferromagnetic", "kind_of_order_is_decided_in_this_method": false}, "notes_on_the_results": {"notes": ["Every transition is moved up by 1.48 eV, which makes the least direct gap 2.40 eV, as in HSE06. The band gap in HSE06 is 2.32 eV, and without phonons nothing is absorbed between the two.", "The transition across r²SCAN's least direct gap is forbidden or nearly so: its Kane energy 2|p|²/m is under 0.01 eV. The first transition at that point whose mean Kane energy is 1 eV or more lies 2.96 eV higher.", "Some polarisation reaches 1 per μm at 2.54 eV, and at 3.32 eV all of them do, a spread of 0.78 eV. The first polarisation lies along b and the last nearly perpendicular to the bc plane, 90° apart. In between, the strongest absorption falls back to 1.9 per μm, at 2.90 eV.", "Up to 9 eV, the mean ε₂, smoothed by 0.1 eV, has peaks of 2.3 at 3.1 eV and 11 at 6.3 eV.", "The mean index rises by 0.1808 from 656 to 486 nm, for an Abbe number of 8.1, which doesn't count, since the crystal absorbs at or near those wavelengths.", "Sunlight (AM1.5G) offers 8.6 mA/cm² above the band gap of 2.32 eV, of which a film 500 nm thick on a mirror, with no reflection at its front, absorbs 5.1 by direct transitions. With only the radiative loss of a perfect absorber with that gap, a film's efficiency would be 9.5%. That is as uncertain as the absorption near the edge.", "The shift exceeds the gap that it corrects, so the strength of the absorption near the edge is uncertain. Where that absorption is strong, the index is uncertain too, even at long wavelengths. In a magnet one shift for all transitions is crude, and those within an ion's own shell, which colour many such crystals, are missing. With Pb and uranium, spin–orbit coupling could lower the edge by anything from almost nothing to about 1.2 eV, and no value from this spectrum is corrected for that. If p, d or f levels of Pb and uranium form a band edge, spin–orbit coupling mixes them, which can brighten a weak or forbidden transition, though not one that parity forbids, and can shrink the spread between polarisations. r²SCAN misplaces the f levels of uranium, so the transitions from or to them are unreliable.", "The remaining notes are on the crystal's structure and ground state.", "The magnetic order is undecided, since the lowest states are too close to rank with confidence."]}, "run_times": {"this_property": ["HSE06 single point with band energies, 2 runs (16 atoms, 18 k-points, bands at 6 k-points, spin-polarised): 4.3 to 23 min each on 16 vCPUs (Intel Xeon).", "PBEsol+U single point, 3 runs (16 atoms, 8 k-points, spin-polarised): 16 s to 1.8 min each on 4 vCPUs (Intel Xeon), summing to 2.8 min.", "PBEsol+U search for the lowest filling of the orbitals (16 atoms, 8 k-points, spin-polarised, light settings): 6.8 min on 4 vCPUs (Intel Xeon).", "r²SCAN single point with independent-particle optics, 2 runs (16 atoms, 120 k-points, spin-polarised): 63 s (1 k-point for the optics, 48 empty bands) and 5.3 min (96 empty bands, k·p interpolation between the k-points) on 16 vCPUs.", "Together these used 9.5 vCPU-hours."]}}